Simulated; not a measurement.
{"formula": "MgGaN", "space_group": "P4/nmm", "property": "surface energy and work function", "of": {"face": "(0 0 1)", "termination": "Ga, with N at 1.85 Å beneath it as cut"}, "method": {"name": "r²SCAN on a slab", "program": "dft", "known_error": "In our r²SCAN tests, work functions were 0.2 eV too low on average and up to 0.7 (37 faces of 16 crystals), and five elements' mean surface energies within 21% of measurement; compounds' are untested."}, "notes": ["The surface stress is rough: in our test on one face of a metal, it went from 0.8 to 1.9 N/m with the mesh and the thickness.", "The cut breaks 39.7 Ga–Ga (2.62 Å) bonds per nm², for the two new faces together.", "The slab is bare and stoichiometric. A learned potential (PET-OMat) chose its cut and starting positions, from which r²SCAN relaxed it. A reconstruction may have been missed, and no other thickness was tried."], "values": {"surface_energy_J_per_m2": 1.34, "work_function_eV": 5.22, "tensile_surface_stress_averaged_over_directions_N_per_m": 2.8, "outer_atoms_move_out_from_slab_middle_A": {"Ga": 0.04}}, "structure": {"origin_choice": 2, "cell": {"a": 3.176, "c": 7.443}, "sites": [["Mg", "2c", 0.25, 0.25, 0.1271], ["Ga", "2c", 0.25, 0.25, 0.5909], ["N", "2c", 0.25, 0.25, 0.8401]], "relaxed_in": "r²SCAN", "starting_structure": "a guess, made by putting other elements into another crystal's structure, and relaxing or resizing it with learned potentials", "slab": {"atoms": 12, "thickness_A": 14.9, "surface_cell": {"a": 3.18, "b": 3.18, "gamma": 90.0}}}, "ground_state": {"method": "r²SCAN", "program": "dft", "energy_above_hull_meV_per_atom": 70, "magnetic_order": "none"}, "notes_on_the_results": {"notes": ["Another cut of this face gives 1.18 J/m²."]}, "run_times": {"this_property": ["The learned potential PET-OMat, first guess at the structure, which DFT may not use (6 atoms): 10 s on 4 vCPUs (AMD EPYC).", "The learned potential PET-OMat, screening and relaxations of candidate slabs, 3 runs (at most 112 atoms): from 19 s (1 face) to 2.9 min (14 faces) on 16 vCPUs, summing to 3.9 min.", "r²SCAN relaxation in a fixed cell, 5 runs (cell with vacuum): from 8 s (12 atoms, 144 k-points, 4 steps) to 51 s (60 atoms, 30 k-points, 6 steps) on 16 vCPUs, summing to 1.8 min.", "r²SCAN single point, 4 runs: from 11 s (12 atoms, 1,512 k-points) to 69 s (60 atoms, 72 k-points, cell with vacuum) on 16 vCPUs, summing to 2.4 min.", "r²SCAN single point, 5 runs: from 14 s (6 atoms, 2,916 k-points) to 34 s (6 atoms, 3,016 k-points) on 4 vCPUs (AMD EPYC), summing to 97 s.", "Together these used 2.3 vCPU-hours.", "These runs were for 5 cuts of its faces together."]}}